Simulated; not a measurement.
{"formula": "Cu2HfTe3", "space_group": "C2/m", "property": "spin–orbit splittings at the band edges", "method": {"name": "r²SCAN with spin–orbit coupling", "program": "dft", "known_error": "In our tests on 11 semiconductors with no atom heavier than tellurium, r²SCAN's split-off energies were typically 5% under the measured ones (in Carrier and Wei, arXiv:cond-mat/0403409), while its gaps are usually too narrow, and its spin splittings have had only one test against measurement (Sakano et al., arXiv:1205.3005)."}, "notes": ["The bands, and so the gap, were made self-consistent with spin–orbit coupling, with no atom moved.", "The crystal has an inversion, which with time reversal keeps every level twofold, so no band's spins are split.", "Coordinates of k are in the reciprocal axes of the conventional cell.", "The remaining notes are on the crystal's structure and ground state.", "The ground state's two gaps alone don't show whether spin–orbit coupling has inverted the bands.", "r²SCAN puts Cu's and Ag's filled d levels too high, so such a compound's gap is typically 0.6 to 1.1 eV too narrow, and can close."], "caution": "Some of these results are doubtful; see the notes after them.", "structure": {"cell": {"a": 20.421, "b": 4.079, "c": 7.314, "beta": 98.89}, "sites": [["Cu", "4i", 0.0487, 0, 0.1492], ["Cu", "4i", 0.2859, 0, 0.5752], ["Hf", "4i", 0.3535, 0, 0.9469], ["Te", "4i", 0.0807, 0, 0.8226], ["Te", "4i", 0.2496, 0, 0.2176], ["Te", "4i", 0.4152, 0, 0.6389]], "relaxed_in": "r²SCAN", "starting_structure": "a measured one from the Crystallography Open Database"}, "values": {"r²SCAN_gap_without_the_coupling_eV": 0.21, "r²SCAN_gap_with_the_coupling_eV": 0.11, "valence_top_at": "Γ", "conduction_bottom_at": "near k = (0.17, 0, 0.46)", "valence_spin_splitting_meV": 0, "valence_spin_splitting_coefficient_α_eV_Å": 0, "conduction_spin_splitting_meV": 0, "conduction_spin_splitting_coefficient_α_eV_Å": 0}, "ground_state": {"method": "r²SCAN", "program": "dft", "energy_above_hull_meV_per_atom": 0, "magnetic_order": "none"}, "notes_on_the_results": {"notes": ["In so narrow a gap the coupling may have inverted the bands, which this calculation doesn't check.", "Without the coupling, neither edge is a threefold level that lies clear of the other bands, so no split-off energy is given."]}, "run_times": {"this_property": ["r²SCAN+SOC single point with band energies (12 atoms, 60 k-points, with a search for the band edges over many further k-points): 26 s on 16 vCPUs (AMD EPYC)."]}}